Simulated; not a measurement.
{"material": "rutile TiO₂, as a (110) film at +0.5% biaxial strain", "wanted": "its permittivity, soft modes and gap, as a capacitor's dielectric", "series": ["rutile TiO₂, as a (110) film under biaxial strain: the strain changes", "rutile TiO₂, as a (hkl) film at +0.5% biaxial strain: the film's plane changes"], "method": "Plane-wave PAW DFT in VASP 6.6.1 (a patched build, r10), at 0 K and without spin, in a neutral periodic cell, Ti₈O₁₆. It has a cutoff of 600 eV, mostly the GW potentials, a correction for Pulay stress, and 16 k-points, moved a quarter of a step off Γ. The learned potential PET-MAD searched for distortions from 33 shaken starts, and PBEsol relaxed its lowest minimum. Each functional relaxed the atoms and the lattice itself, and went on downhill wherever a vibration at Γ was unstable, alone or with a strain, whose stiffness was taken from the learned potential. So only distortions with this cell's period were tried. The film is a bulk cell with no surfaces, which can stretch and shear out of its plane. Its strain is counted from the stress-free cell's lattice in the same functional, made tetragonal at its own volume, and is positive in tension. Force constants are by central differences: along all 69 directions in PBEsol, and along the soft and polar ones (14 in r²SCAN+rVV10 and 16 in the LDA) in the others, with PBEsol's between the rest. Optical permittivities and Born charges are by perturbation theory, which VASP doesn't have for meta-GGAs. So each permittivity that is labelled r²SCAN+rVV10 has that functional's structure and forces, but PBEsol's optical part and Born charges on that structure. For fields of 1 MV/cm, the atoms are relaxed at fixed strain under the field's forces on their zero-field Born charges, with the symmetry that the field leaves. Gaps are on a finer mesh through Γ. A hybrid's is for the r²SCAN+rVV10 structure, as PBEsol's gap there plus the hybrid's change from it on a coarse mesh. The dielectric-dependent hybrid is PBE0 with its share of exact exchange set to 1 over PBEsol's mean optical permittivity there.", "definitions": "Permittivities are relative and at fixed strain, for one domain with classical ions at 0 K, and have no part from moving walls, hopping defects or carriers. a, b and c are the conventional axes of the ideal rutile structure, as this cell deforms them. Where it shears them, values along a, b and c are along the three perpendicular directions that lie nearest to them. A mean is a third of the trace. A numerical range is for every force constant being 0.1 eV/Å² stiffer or softer, and a permittivity is given as over a value where a direction that carries a dipole is too flat to resolve. The permittivity between two fields is the change in electric displacement over the change in field, each applied to the relaxed cell. An axis's soft mode is the lowest transverse vibration that gives at least a tenth of the ions' permittivity along it, or else the one that gives most. Where several give about a tenth, a slight change in the forces can change which that is. Even with no strain, a film's plane can split equal vibrations, and so their share. A negative frequency is an imaginary one. A polar distortion is one that allows a polarisation which the ions on their ideal sites wouldn't, and may be only a dopant's off-centring. Shifts are from the nearest ideal sites, less the anions' mean shift. Their polarisation has no part from the electrons, and includes that of the atoms that move around a dopant or vacancy, which isn't ferroelectricity. Space groups hold within 0.012 Å, and coordinations are Hoppe's effective ones. A cell's framework is the bonds of the cations on Ti's sites, up to 1.3 times each one's mean length. The cell counts as its phase while it keeps most of the ideal framework's bonds, gains few others, and keeps roughly its shape, so it may be tilted, distorted, or rebuilt around a dopant.", "known_errors": ["Against measurements, where the first method is judged by marks that were set beforehand. In these checks alone, a cell with any polar distortion counts as having a 1/ε of 0, since none of the measured crystals is ferroelectric.", "1/ε of rutile, anatase, SnO₂ and GeO₂ at room temperature, in r²SCAN+rVV10, PBEsol and the LDA: 7 values are off by a mean 27%, 31% and 21%, or with signs −23%, −31% and −19% (mark 20%). That misses.", "1/ε of rutile, titanates and BaZrO₃ under 50 K, in r²SCAN+rVV10, PBEsol and the LDA: 6 values are off by a mean 32%, 49% and 31%, or with signs −27%, −49% and −2.7% (mark 20%). That misses.", "1/ε between undoped oxides or their axes, in r²SCAN+rVV10, PBEsol and the LDA: 20 changes are off by 23%, 24% and 26% of their mean size (mark 50%); the sign is right in 20, 20 and 20 of 20 (mark 80%). That passes. Scored again afterwards, with each polar cell's own permittivity: 20 changes are off by 24%, 26% and 26% of their mean size; the sign is right in 20, 19 and 20 of 20.", "Anatase's soft mode under strain, with no measurement on strained rutile, in r²SCAN+rVV10, PBEsol and the LDA: 3 changes are off by 113%, 121% and 62% of their mean size (mark 50%); the sign is right in 3, 3 and 3 of 3 (mark 100%). That misses.", "SrTiO₃'s permittivity between ±1 MV/cm at room temperature, from a fit that is probably extrapolated, and which of two directions in rutile a field lowers more, in r²SCAN+rVV10, PBEsol and the LDA: 1 value is off by 39%, 54% and 17%, or with signs 39%, 54% and 17% (mark 30%); the sign is right in 1, 1 and 1 of 1 (mark 100%). That misses.", "Undoped oxides' soft modes at room temperature, in r²SCAN+rVV10, PBEsol and the LDA: 11 values are off by a mean 17%, 27% and 15%, or with signs −14%, −27% and −9% (mark 15%). That misses.", "Lattice constants from rutile to RuO₂, IrO₂ and SnO₂, in r²SCAN+rVV10, PBEsol and the LDA: 6 changes are off by 10%, 17% and 16% of their mean size (mark 20%); the sign is right in 6, 6 and 6 of 6 (mark 100%). That passes.", "Undoped oxides' lattice constants at room temperature, in r²SCAN+rVV10, PBEsol and the LDA: 12 values are off by a mean 0.2%, 0.3% and 1.2%, or with signs −0.2%, −0.3% and −1.2% (mark 0.5%). That passes.", "Undoped oxides' optical permittivity, which for the first method is PBEsol's on its structure, in r²SCAN+rVV10, PBEsol and the LDA: 7 values are off by a mean 15%, 16% and 15%, or with signs 15%, 16% and 15% (mark 10%). That misses.", "Undoped oxides' gaps, mostly optical ones, in HSE06, the dielectric-dependent hybrid, r²SCAN+rVV10, PBEsol and the LDA: 18 values are off by a mean 8%, 6%, 29%, 42% and 40%, or with signs −2.6%, 3.0%, −29%, −42% and −40% (mark 10%); 11 changes are off by 38%, 20%, 38%, 48% and 43% of their mean size (mark 50%); the sign is right in 10, 11, 10, 9 and 10 of 11 (mark 80%). That passes.", "Undoped rutile TiO₂ is much too soft here. Its permittivity in r²SCAN+rVV10 is about 270 along a and 440 along c, against a measured 90 and 167 at room temperature, and 115 and 251 at 4 K (Samara and Peercy). So it probably turns polar too readily with strain or dopants. In PBEsol even the stress-free crystal distorts, by its vibration at (½, ½, ¼), which the real one doesn't.", "A ferroelectric cell's permittivity is that of one frozen domain. So a dopant or strain that makes it more polar can lower it here, and yet raise it at room temperature, by bringing the Curie point nearer. No such permittivity has a check against measurements.", "A finer k-mesh moved a soft mode's force constant by up to 0.1 eV/Å² in rutile, anatase and SrTiO₃, which is about 3% of a permittivity of 100, and 30% of one of 1,000. Equivalent axes can differ by as much. Four cases were repeated whole on finer meshes, which moved their gaps by under 1%.", "In the first 63 repeats in Quantum ESPRESSO, with other potentials, PBEsol's 1/ε differed by a median 3%. Soft crystals differed more: KTaO₃'s permittivity was about 330 here and 2,500 there, and BaO's 109 and 75.", "The learned potential slightly favours polar forms. Of the first 135 cells that were searched again from another seed, two ended lower, by 1 and 4 meV per formula unit. "], "doubts": ["Some of these results are doubtful; see the notes after them."], "static_permittivity_normal_to_the_film": {"r²SCAN+rVV10": 215, "PBEsol": 288, "LDA": 171}, "static_permittivity_along_a_b_c": {"r²SCAN+rVV10": [234, 234, 530], "PBEsol": [254, 254, 1120], "LDA": [244, 244, 560]}, "mean_static_permittivity": {"r²SCAN+rVV10": 331, "PBEsol": 540, "LDA": 348}, "principal_static_permittivities": {"r²SCAN+rVV10": [215, 252, 530], "PBEsol": [219, 288, 1120], "LDA": [171, 317, 560]}, "optical_permittivity_along_a_b_c": {"PBEsol on the r²SCAN+rVV10 structure": [7.33, 7.33, 8.81], "PBEsol": [7.22, 7.22, 8.75], "LDA": [7.43, 7.43, 8.89]}, "normal to the film": {"static_permittivity's_numerical_range": {"r²SCAN+rVV10": [204, 228], "PBEsol": [267, 313], "LDA": [163, 179]}, "permittivity_between_fields_of_±1_MV_per_cm": {"r²SCAN+rVV10": 171, "PBEsol": 195, "LDA": 149}, "polarisation_gained_in_each_field_uC_per_cm2": {"r²SCAN+rVV10": [15.06, 15.06], "PBEsol": [17.19, 17.19], "LDA": [13.13, 13.13]}, "energy_stored_in_each_field_J_per_cm3": {"r²SCAN+rVV10": [6.69, 6.69], "PBEsol": [7.15, 7.15], "LDA": [6.13, 6.13]}}, "soft_mode_along_a_b_c_per_cm": {"r²SCAN+rVV10": [86, 86, 72], "PBEsol": [85, 85, 56], "LDA": [103, 103, 73]}, "its_share_of_the_ions'_permittivity": {"r²SCAN+rVV10": [0.2, 0.2, 0.33], "PBEsol": [0.2, 0.2, 0.69], "LDA": [0.55, 0.55, 0.5]}, "the_cell's_lowest_and_highest_optical_vibration_per_cm": {"PBEsol": [18, 790]}, "gap_eV": {"r²SCAN+rVV10": 2.21, "PBEsol": 1.87, "LDA": 1.83, "HSE06": 3.41, "dielectric-dependent hybrid": 3.01}, "dielectric-dependent_hybrid's_share_of_exact_exchange": 0.128, "space_group": {"r²SCAN+rVV10": "Imma", "PBEsol": "Ima2, barely polar", "LDA": "Imma"}, "a_b_c_A": {"r²SCAN+rVV10": [4.59, 4.59, 2.965], "PBEsol": [4.597, 4.597, 2.954], "LDA": [4.558, 4.558, 2.934]}, "angles_deg": {"r²SCAN+rVV10": [90.0, 90.0, 90.4], "PBEsol": [90.0, 90.0, 90.5], "LDA": [90.0, 90.0, 90.4]}, "volume_per_formula_unit_A3": {"r²SCAN+rVV10": 31.24, "PBEsol": 31.22, "LDA": 30.48}, "mean_polar_shift_of_Ti_along_a_b_c_A": {"r²SCAN+rVV10": [0.0, 0.0, 0.0], "PBEsol": [0.0, 0.0, 0.0], "LDA": [0.0, 0.0, 0.0]}, "polarisation_of_the_ions'_shifts_by_formal_charges_uC_per_cm2": {"r²SCAN+rVV10": 0.0, "PBEsol": 0.0, "LDA": 0.0}, "saddles_that_it_left": {"PBEsol": ["Cmm2, with a vibration of 45i per cm, for a gain of 0.80 meV per formula unit"]}, "as_a_film": {"normal_along_a_b_c": [0.71, 0.71, 0.0], "mean_stress_in_the_plane_GPa": {"r²SCAN+rVV10": 2.6, "PBEsol": 2.2, "LDA": 3.0}, "energy_over_the_stress-free_cell_meV_per_formula_unit": {"r²SCAN+rVV10": 2.8, "PBEsol": 2.1, "LDA": 3.1}}, "what_explains_them_in_r²SCAN+rVV10": {"by_element": {"Ti": {"mean_bond_A": 1.957, "shortest_bond_A": 1.905, "coordination": 5.9, "largest_shift_A": 0.08, "mean_PBEsol_born_charge_along_a_b_c_e": [6.22, 6.22, 7.61]}, "O": {"largest_shift_A": 0.01, "mean_PBEsol_born_charge_along_a_b_c_e": [-3.11, -3.11, -3.81]}}, "framework's_bonds": {"ideal": 48, "lost": 0, "new": 0}, "valence_edge": {"over_the_mean_potential_at_the_oxygen_cores_eV": 122.78, "elements'_shares": {"O": 0.97}}, "conduction_edge": {"over_the_mean_potential_at_the_oxygen_cores_eV": 124.99, "elements'_shares": {"Ti": 0.97}}}, "changes": {"from": "rutile TiO₂, as a (110) film at 0% biaxial strain", "1000 over the static permittivity normal to the film": {"r²SCAN+rVV10": 1.0, "PBEsol": 0.1, "LDA": 0.8, "methods_agree_on_the_sign": "too close to tell"}, "1000 over the mean static permittivity": {"r²SCAN+rVV10": -0.1, "PBEsol": -0.2, "LDA": -1.2, "methods_agree_on_the_sign": "too close to tell"}, "the permittivity between fields of ±1 MV/cm normal to the film": {"r²SCAN+rVV10": -22.0, "PBEsol": -30.0, "LDA": -14.0, "methods_agree_on_the_sign": "yes"}, "the gap, in eV": {"r²SCAN+rVV10": 0.0, "PBEsol": 0.0, "LDA": -0.01, "HSE06": 0.01, "dielectric-dependent hybrid": 0.01, "methods_agree_on_the_sign": "too close to tell"}}, "a_further_search": "A search three times as long as the first, from another seed, ended no more than 0.5 meV per formula unit lower in PBEsol.", "r²SCAN+rVV10_structure": {"cell_A": [[4.573, 4.573, 0.0], [4.607, -4.607, 0.0], [-4.59, 0.017, -5.931]], "fractional_positions": {"Ti": "0.3750 0.8842 0.7500; 0.1250 0.6342 0.2500; 0.8750 0.3658 0.7500; 0.2500 0.2625 0.5000; 0.6250 0.1158 0.2500; 0.0000 0.0000 0.0000; 0.7500 0.7375 0.5000; 0.5000 0.5000 0.0000", "O": "0.3751 0.1801 0.7501; 0.3752 0.5709 0.7504; 0.0547 0.7502 0.5000; 0.4453 0.7502 0.5000; 0.1248 0.3205 0.2496; 0.1249 0.9300 0.2499; 0.1953 0.5000 0.0000; 0.8751 0.0700 0.7501; 0.8752 0.6795 0.7504; 0.5547 0.2498 0.5000; 0.9453 0.2498 0.5000; 0.6248 0.4291 0.2496; 0.3047 0.0000 0.0000; 0.6953 0.0000 0.0000; 0.6249 0.8199 0.2499; 0.8047 0.5000 0.0000"}}, "notes_on_the_results": {"doubts": ["In r²SCAN+rVV10 and the LDA a vibration is so flat that the space group, and the directions of any tilts or polarisation, aren't settled."]}, "run_times": ["a search with the learned potential PET-MAD, 3 runs (24 atoms): 45 to 104 s each on 16 vCPUs (AMD EPYC, Intel Xeon).", "PBEsol relaxation in VASP, 9 runs (24 atoms): 233 to 1,203 s each on 16 vCPUs (AMD EPYC, Intel Xeon).", "PBEsol forces on displaced atoms in VASP, 14 runs (24 atoms): 512 to 1,135 s each on 16 vCPUs (AMD EPYC, Intel Xeon).", "r²SCAN+rVV10 relaxation in VASP, 2 runs (24 atoms): 1,297 to 1,492 s each on 16 vCPUs (AMD EPYC, Intel Xeon).", "PBEsol permittivity and Born charges by perturbation theory in VASP, 3 runs (24 atoms): 1,077 to 1,353 s each on 16 vCPUs (AMD EPYC).", "r²SCAN+rVV10 forces on displaced atoms in VASP, 6 runs (24 atoms): 388 to 1,360 s each on 16 vCPUs (AMD EPYC, Intel Xeon).", "r²SCAN+rVV10 relaxation under constant forces in VASP (24 atoms): 1,033 s on 16 vCPUs (AMD EPYC).", "r²SCAN+rVV10 levels on a fine mesh in VASP (24 atoms): 344 s on 16 vCPUs (Intel Xeon).", "PBEsol relaxation under constant forces in VASP (24 atoms): 365 s on 16 vCPUs (Intel Xeon).", "PBEsol levels on a fine mesh in VASP, 3 runs (24 atoms): 185 to 344 s each on 16 vCPUs (AMD EPYC).", "LDA relaxation in VASP, 2 runs (24 atoms): 530 to 877 s each on 16 vCPUs (AMD EPYC).", "LDA forces on displaced atoms in VASP, 3 runs (24 atoms): 286 to 865 s each on 16 vCPUs (AMD EPYC, Intel Xeon).", "LDA permittivity and Born charges by perturbation theory in VASP (24 atoms): 863 s on 16 vCPUs (AMD EPYC).", "LDA relaxation under constant forces in VASP (24 atoms): 239 s on 16 vCPUs (AMD EPYC).", "LDA levels on a fine mesh in VASP (24 atoms): 173 s on 16 vCPUs (AMD EPYC).", "HSE06 single point in VASP, 2 runs (24 atoms): 659 to 667 s each on 32 vCPUs (AMD EPYC).", "dielectric-dependent hybrid single point in VASP (24 atoms): 477 s on 32 vCPUs (AMD EPYC)."]}